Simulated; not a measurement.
{"formula": "Rb2Tl3GaBr6", "space_group": "C2/m", "property": "spin–orbit splittings at the band edges", "method": {"name": "r²SCAN with spin–orbit coupling", "program": "dft", "known_error": "In our tests on 11 semiconductors with no atom heavier than tellurium, r²SCAN's split-off energies were typically 5% under the measured ones (in Carrier and Wei, arXiv:cond-mat/0403409), while its gaps are usually too narrow, and its spin splittings have had only one test against measurement (Sakano et al., arXiv:1205.3005)."}, "notes": ["The bands, and so the gap, were made self-consistent with spin–orbit coupling, with no atom moved.", "The crystal has an inversion, which with time reversal keeps every level twofold, so no band's spins are split.", "Coordinates of k are in the reciprocal axes of the conventional cell.", "The remaining notes are on the crystal's structure and ground state.", "Without spin–orbit coupling, the gap in r²SCAN+rVV10 of a halide of Tl or Pb is typically about 10% too narrow.", "With spin–orbit coupling a gap in r²SCAN+rVV10 is usually too narrow, so it needn't be nearer the real one than the gap without."], "values": {"r²SCAN_gap_without_the_coupling_eV": 2.82, "r²SCAN_gap_with_the_coupling_eV": 2.69, "valence_top_at": "near k = (0, 0.5, 0)", "conduction_bottom_at": "zone-boundary point k = (1, 0, 0)", "valence_spin_splitting_meV": 0, "valence_spin_splitting_coefficient_α_eV_Å": 0, "conduction_spin_splitting_meV": 0, "conduction_spin_splitting_coefficient_α_eV_Å": 0}, "structure": {"cell": {"a": 20.388, "b": 4.684, "c": 9.372, "beta": 103.35}, "sites": [["Rb", "4i", 0.3367, 0, 0.1693], ["Tl", "2a", 0, 0, 0], ["Tl", "4i", 0.3305, 0, 0.6612], ["Ga", "2c", 0, 0, 0.5], ["Br", "4i", 0.1572, 0, 0.5745], ["Br", "4i", 0.1656, 0, 0.0887], ["Br", "4i", 0.4947, 0, 0.736]], "relaxed_in": "r²SCAN+rVV10", "starting_structure": "a calculated one from the Alexandria database"}, "ground_state": {"method": "r²SCAN+rVV10", "program": "dft", "energy_above_hull_meV_per_atom": 74, "magnetic_order": "none"}, "notes_on_the_results": {"notes": ["Without the coupling, neither edge is a threefold level that lies clear of the other bands, so no split-off energy is given."]}, "run_times": {"this_property": ["r²SCAN single point, 2 runs (12 atoms): 11 s (24 k-points) and 27 s (96 k-points) on 4 vCPUs (Intel Xeon).", "r²SCAN single point with band energies, 2 runs (12 atoms, 24 k-points): 10 s (bands at 75 k-points) and 10 s (bands at 60 k-points) on 16 vCPUs (Intel Xeon).", "r²SCAN+SOC single point with band energies (12 atoms, 24 k-points, with a search for the band edges over many further k-points): 15 s on 16 vCPUs (Intel Xeon).", "Together these used 12 vCPU-minutes."]}}